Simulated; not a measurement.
{"material": "amorphous Si₀.₆Ta₀.₄O₁.₈₉N₀.₂₁ on GaN", "family": "amorphous insulators on GaN and silicon carbide", "design": {"channel": "GaN", "host": "Si", "guest": "Ta", "share": 0.4, "nitrogen": 0.1}, "what": "one cell of amorphous Si₀.₆Ta₀.₄O₁.₈₉N₀.₂₁", "formula": "Ta14N8O65Si21", "method": "Quenched from the melt with the learned potential PET-MAD, which also gave the vibrations, and relaxed with its cell in r²SCAN (our DFT code). The gap with vibrations is from one snapshot, so its difference from the gap at rest is noisy. A gap is at Γ. It passes over one filled level for every 20 anions, and up to as many empty ones that are spread over fewer than ten atoms. The optical permittivity is from r²SCAN in VASP.", "check_against_measurements": {"summary": "Barriers for holes were compared with 18 photoemission values from three groups, mostly of simple oxides on GaN. A change of insulator within one group's values was 0.63 eV off, against 1.03 eV for predicting no change, but among the metal oxides alone it was hardly better than predicting no change. Barriers for electrons failed the same check (1.6 eV off, no better than no change), and oxynitrides, the interface's own dipole and the other properties are unchecked.", "properties": {"barrier for holes": {"bar": "missed, with an error in a change of 0.63 eV, where 0.5 was allowed and predicting no change gives 1.03", "least_change_taken_as_resolved": "0.65 eV"}}, "failed": {"barrier for electrons": "an error in a change of 1.63 eV, against a bar of 0.50 and 1.60 for predicting no change"}}, "known_limit": "Against 12 measured cases on GaN and SiC, ten of this method's conduction edges were within about 0.8 eV, as often high as low. MgO's was about 3 eV too low, and that of an oxide of Al and Ti 1.5 eV too high. So a change in the barrier for electrons between insulators was no better than predicting none.", "caveats": ["By our own rule, a cell is partly crystallised if its cations' strongest Bragg peak is over half a perfect crystal's. Glassy ones have 0.15 to 0.4 of it, and some lie between.", "The hybrid's gaps of these glasses can miss those of real films by about 2 eV either way. Silica's is 9.9 eV against a measured 8.9 (Afanas'ev and Stesmans, 2000), and MgO's barriers on GaN are 2.3 eV for holes and 0.1 for electrons, against a measured 1.2 and 2.8 (Supardan and colleagues, 2019)."], "quench_ps": 13.8, "partly_crystallised": false, "density_g_cm3": 3.908, "optical_permittivity_zz": 2.697, "gap_ev": {"r2scan": 3.831, "hse06": 4.811, "dielectric_dependent_pbe0": 6.624, "dielectric_dependent_pbe0_with_vibrations": 6.376}, "cations": {"Si": {"anions_around": 4.0, "median_bond_angstrom": 1.624}, "Ta": {"anions_around": 4.929, "median_bond_angstrom": 1.919}}, "largest_force_left_ev_angstrom": 0.052, "structure_from_learned_potential": {"lattice_angstrom": [[12.186, 0.0, 0.0], [0.0, 12.186, 0.0], [0.0, 0.0, 12.186]], "sites_fractional": [["O", 0.6377, 0.1862, 0.5725], ["O", 0.5151, 0.7649, 0.5108], ["O", 0.218, 0.7117, 0.0328], ["O", 0.0684, 0.6178, 0.7986], ["N", 0.7895, 0.8696, 0.513], ["O", 0.1842, 0.9575, 0.3048], ["O", 0.4098, 0.8463, 0.8687], ["Ta", 0.1113, 0.7161, 0.9142], ["Ta", 0.8186, 0.7314, 0.557], ["O", 0.9171, 0.533, 0.6707], ["Si", 0.7244, 0.2195, 0.6703], ["O", 0.8796, 0.7477, 0.701], ["N", 0.9756, 0.9711, 0.4111], ["Ta", 0.6509, 0.724, 0.8409], ["Ta", 0.0523, 0.0469, 0.2618], ["O", 0.7842, 0.2655, 0.3617], ["Si", 0.4075, 0.9054, 0.9889], ["O", 0.301, 0.9883, 0.0064], ["O", 0.9892, 0.9248, 0.1818], ["O", 0.3364, 0.8319, 0.4201], ["Si", 0.4318, 0.2393, 0.3773], ["Si", 0.9162, 0.08, 0.686], ["Si", 0.5647, 0.6604, 0.5786], ["O", 0.6498, 0.3672, 0.97], ["O", 0.3065, 0.5254, 0.4725], ["N", 0.7844, 0.3353, 0.1539], ["Si", 0.4299, 0.4898, 0.4462], ["O", 0.2805, 0.968, 0.7607], ["O", 0.5173, 0.9786, 0.9958], ["N", 0.0316, 0.842, 0.8775], ["Si", 0.0418, 0.6907, 0.3882], ["O", 0.2875, 0.247, 0.0619], ["O", 0.5549, 0.1863, 0.3573], ["O", 0.0723, 0.8154, 0.6241], ["Ta", 0.6878, 0.1696, 0.4269], ["O", 0.8847, 0.1977, 0.9883], ["Si", 0.864, 0.6776, 0.0162], ["N", 0.8035, 0.7456, 0.9092], ["O", 0.6566, 0.8995, 0.8339], ["Si", 0.175, 0.5126, 0.4763], ["O", 0.3561, 0.8047, 0.6462], ["O", 0.4451, 0.3557, 0.44], ["O", 0.5645, 0.6969, 0.7069], ["Ta", 0.7456, 0.2439, 0.9348], ["Si", 0.3412, 0.0863, 0.7729], ["Si", 0.3161, 0.3169, 0.1703], ["Si", 0.3186, 0.8399, 0.7696], ["O", 0.4736, 0.0738, 0.8024], ["O", 0.8003, 0.5619, 0.0438], ["O", 0.2208, 0.0006, 0.5229], ["Ta", 0.2184, 0.1169, 0.0086], ["N", 0.6955, 0.1727, 0.798], ["Si", 0.4101, 0.843, 0.5302], ["Ta", 0.0789, 0.939, 0.5287], ["O", 0.8353, 0.1622, 0.6165], ["O", 0.8484, 0.7606, 0.1177], ["O", 0.1191, 0.5835, 0.3754], ["O", 0.1032, 0.1644, 0.3661], ["O", 0.9244, 0.151, 0.2331], ["O", 0.8347, 0.3694, 0.8568], ["O", 0.6923, 0.6384, 0.5459], ["O", 0.5725, 0.6881, 0.9524], ["Ta", 0.7072, 0.448, 0.0876], ["Si", 0.9135, 0.8194, 0.2143], ["O", 0.5863, 0.5092, 0.1614], ["O", 0.9878, 0.725, 0.273], ["O", 0.4336, 0.975, 0.5411], ["O", 0.9499, 0.147, 0.7946], ["O", 0.2523, 0.7592, 0.2382], ["O", 0.7521, 0.0407, 0.3897], ["O", 0.3974, 0.8239, 0.0904], ["Si", 0.9494, 0.1036, 0.9209], ["Ta", 0.0289, 0.6605, 0.6559], ["O", 0.205, 0.3576, 0.2306], ["O", 0.0773, 0.0944, 0.9512], ["O", 0.4593, 0.5337, 0.325], ["O", 0.3915, 0.6238, 0.1422], ["O", 0.1454, 0.1031, 0.1499], ["O", 0.5041, 0.5467, 0.5408], ["O", 0.3583, 0.154, 0.444], ["Ta", 0.8026, 0.4647, 0.7443], ["O", 0.2292, 0.7553, 0.811], ["O", 0.3962, 0.4168, 0.1425], ["Si", 0.8388, 0.9353, 0.4047], ["N", 0.9513, 0.6778, 0.4928], ["Ta", 0.6042, 0.0374, 0.8785], ["O", 0.1298, 0.7931, 0.4189], ["O", 0.9933, 0.6516, 0.002], ["O", 0.0273, 0.0511, 0.6205], ["O", 0.8767, 0.9929, 0.9331], ["O", 0.818, 0.8644, 0.2941], ["Si", 0.2315, 0.8395, 0.3396], ["Si", 0.3127, 0.7275, 0.1241], ["Ta", 0.8866, 0.8645, 0.8382], ["Si", 0.8651, 0.2714, 0.2482], ["O", 0.1391, 0.5805, 0.5871], ["Si", 0.3363, 0.0674, 0.5399], ["O", 0.3817, 0.241, 0.2564], ["O", 0.6654, 0.1256, 0.9974], ["O", 0.7134, 0.572, 0.7985], ["O", 0.279, 0.1568, 0.8646], ["O", 0.7328, 0.3533, 0.6584], ["O", 0.9622, 0.3548, 0.2892], ["Si", 0.457, 0.5232, 0.1932], ["O", 0.3357, 0.1389, 0.6514], ["Ta", 0.1031, 0.3143, 0.3411], ["N", 0.1367, 0.3826, 0.4697], ["O", 0.8588, 0.9662, 0.7169]]}, "structure_after_r2scan": {"lattice_angstrom": [[12.228, 0.09, -0.081], [0.09, 11.849, -0.042], [-0.081, -0.042, 12.539]], "sites_fractional": [["O", 0.6408, 0.177, 0.5615], ["O", 0.5148, 0.7686, 0.5192], ["O", 0.2136, 0.7164, 0.0361], ["O", 0.0715, 0.6141, 0.7921], ["N", 0.7943, 0.8745, 0.5087], ["O", 0.183, 0.9603, 0.3178], ["O", 0.4129, 0.84, 0.8676], ["Ta", 0.1144, 0.7114, 0.9113], ["Ta", 0.8221, 0.7327, 0.5543], ["O", 0.9212, 0.5284, 0.6596], ["Si", 0.7186, 0.2186, 0.6623], ["O", 0.8855, 0.747, 0.6951], ["N", 0.9737, 0.9758, 0.4064], ["Ta", 0.6534, 0.722, 0.8377], ["Ta", 0.0547, 0.0513, 0.2639], ["O", 0.7778, 0.2692, 0.3673], ["Si", 0.4123, 0.8982, 0.9863], ["O", 0.3045, 0.9823, 0.0053], ["O", 0.9916, 0.9253, 0.1874], ["O", 0.3322, 0.8289, 0.4305], ["Si", 0.4202, 0.2398, 0.383], ["Si", 0.9172, 0.0813, 0.688], ["Si", 0.5675, 0.6607, 0.5824], ["O", 0.6632, 0.369, 0.9737], ["O", 0.3113, 0.5493, 0.4633], ["N", 0.7894, 0.3519, 0.1716], ["Si", 0.4324, 0.501, 0.4426], ["O", 0.2756, 0.964, 0.7666], ["O", 0.5208, 0.9737, 0.9907], ["N", 0.037, 0.8412, 0.8731], ["Si", 0.0386, 0.685, 0.3851], ["O", 0.2917, 0.2431, 0.0717], ["O", 0.5427, 0.19, 0.3511], ["O", 0.0746, 0.8134, 0.6179], ["Ta", 0.6781, 0.1692, 0.4173], ["O", 0.8817, 0.2024, 0.9802], ["Si", 0.8691, 0.6785, 0.0101], ["N", 0.8079, 0.7451, 0.9031], ["O", 0.6531, 0.8973, 0.8255], ["Si", 0.1848, 0.5142, 0.4731], ["O", 0.3528, 0.7966, 0.6514], ["O", 0.4378, 0.3637, 0.4341], ["O", 0.5647, 0.6929, 0.7081], ["Ta", 0.746, 0.2461, 0.9175], ["Si", 0.3302, 0.0879, 0.7801], ["Si", 0.3084, 0.3135, 0.1814], ["Si", 0.319, 0.8334, 0.7726], ["O", 0.4628, 0.0762, 0.806], ["O", 0.8027, 0.5657, 0.0437], ["O", 0.2156, 0.0065, 0.5277], ["Ta", 0.2197, 0.1142, 0.014], ["N", 0.686, 0.1733, 0.7861], ["Si", 0.4042, 0.8409, 0.5399], ["Ta", 0.077, 0.9392, 0.5225], ["O", 0.838, 0.1696, 0.6237], ["O", 0.8599, 0.7669, 0.108], ["O", 0.1153, 0.573, 0.3736], ["O", 0.1093, 0.1695, 0.3629], ["O", 0.9278, 0.1622, 0.2398], ["O", 0.8348, 0.362, 0.8348], ["O", 0.6949, 0.6392, 0.5507], ["O", 0.5802, 0.6822, 0.9468], ["Ta", 0.7102, 0.4546, 0.0937], ["Si", 0.9163, 0.8172, 0.2128], ["O", 0.5836, 0.5161, 0.1584], ["O", 0.987, 0.7163, 0.2702], ["O", 0.4249, 0.9751, 0.5582], ["O", 0.9581, 0.1435, 0.7958], ["O", 0.2608, 0.7675, 0.2384], ["O", 0.746, 0.039, 0.3772], ["O", 0.4032, 0.8129, 0.0842], ["Si", 0.9524, 0.1047, 0.9197], ["Ta", 0.0323, 0.6561, 0.6538], ["O", 0.1937, 0.3683, 0.2206], ["O", 0.0767, 0.0969, 0.9598], ["O", 0.4704, 0.5466, 0.3277], ["O", 0.3779, 0.611, 0.1445], ["O", 0.1475, 0.0966, 0.1518], ["O", 0.5072, 0.5462, 0.541], ["O", 0.3632, 0.1594, 0.4649], ["Ta", 0.8036, 0.4624, 0.7276], ["O", 0.2345, 0.7447, 0.8154], ["O", 0.4065, 0.4011, 0.1712], ["Si", 0.8389, 0.9353, 0.3988], ["N", 0.9501, 0.676, 0.4871], ["Ta", 0.5975, 0.0376, 0.8722], ["O", 0.1289, 0.7868, 0.4144], ["O", 0.9959, 0.6433, 0.9912], ["O", 0.0212, 0.0478, 0.6167], ["O", 0.8811, 0.9912, 0.9298], ["O", 0.8205, 0.858, 0.2924], ["Si", 0.2326, 0.8374, 0.3446], ["Si", 0.3106, 0.7267, 0.1244], ["Ta", 0.8912, 0.863, 0.8337], ["Si", 0.8661, 0.2839, 0.2649], ["O", 0.1414, 0.5776, 0.5815], ["Si", 0.329, 0.0724, 0.5537], ["O", 0.3474, 0.2296, 0.2764], ["O", 0.6665, 0.1271, 0.9811], ["O", 0.7208, 0.571, 0.791], ["O", 0.2703, 0.1583, 0.8726], ["O", 0.7201, 0.3567, 0.647], ["O", 0.9592, 0.3661, 0.3173], ["Si", 0.4588, 0.522, 0.2009], ["O", 0.3198, 0.1441, 0.6634], ["Ta", 0.1081, 0.3232, 0.3412], ["N", 0.1655, 0.3767, 0.4663], ["O", 0.8559, 0.9676, 0.7187]]}, "run_times": ["r²SCAN and HSE06 on the channel's crystal in our DFT code (4 atoms): 11 s on 16 vCPUs (Intel Xeon).", "melt, quench and vibrations of the glass with PET-MAD, 6 runs (108 atoms): 1,920 to 2,164 s each on 4 vCPUs (AMD EPYC).", "r²SCAN relaxation of the glass in our DFT code, 6 runs (108 atoms): 183 to 544 s each on 16 vCPUs (AMD EPYC, Intel Xeon).", "levels of the glass in our DFT code, once with HSE06 and twice with dielectric-dependent PBE0, 6 runs (108 atoms): 189 to 518 s each on 16 vCPUs (AMD EPYC, Intel Xeon).", "melt and quench of the insulator on the channel with PET-MAD, 10 runs (291 atoms): 767 to 2,018 s each on 16 vCPUs (AMD EPYC, Intel Xeon).", "r²SCAN relaxation of the stack in our DFT code, 10 runs (381 atoms): 426 to 1,284 s each on 16 vCPUs (AMD EPYC, Intel Xeon)."]}